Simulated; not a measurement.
{"formula": "C26H32Cl4N4O2Pt", "space_group": "P-1", "property": "electric field gradients and quadrupole couplings", "method": {"name": "r²SCAN+rVV10", "program": "dft", "known_error": "In our tests on 74 crystals, 83 quadrupole couplings of various elements lay typically 10% from the measured ones, and within 25% four times in five, though small ones can be far off."}, "notes": ["The gradients are for atoms at rest. Vzz is the tensor's principal value of largest size. A coupling is the size of eQVzz/h, for the isotope's tabulated quadrupole moment Q (Stone, IAEA, INDC(NDS)-0833, 2021). A site's number counts its element's sites in the structure's order.", "Spin–orbit coupling is left out, which can move the gradients at and beside Pt. In our tests it moved some heavy elements' by next to nothing, and Bi's in Bi₂Se₃ by over half.", "Our tests had no ²H, and no ¹⁴N in a molecule. Where water or a CH₃, NH₃ or NH₄ group turns, a measured coupling is an average, and can be far smaller."], "caution": "The crystal's structure or ground state is in some doubt; see the notes after the results.", "structure": {"cell": {"a": 6.617, "b": 9.923, "c": 11.808, "alpha": 65.94, "beta": 80.79, "gamma": 74.85}, "sites": [["N", "2i", 0.1383, 0.1829, 0.9025], ["N", "2i", 0.249, 0.3762, 0.7486], ["H", "2i", 0.097, 0.8668, 0.6526], ["H", "2i", 0.1041, 0.4364, 0.0905], ["H", "2i", 0.1163, 0.67, 0.7277], ["H", "2i", 0.1789, 0.4411, 0.3571], ["H", "2i", 0.1648, 0.1528, 0.1461], ["H", "2i", 0.2114, 0.0877, 0.4602], ["H", "2i", 0.2288, 0.5891, 0.2157], ["H", "2i", 0.3016, 0.3306, 0.1967], ["H", "2i", 0.3314, 0.7379, 0.6361], ["H", "2i", 0.3447, 0.5925, 0.5044], ["H", "2i", 0.3718, 0.4283, 0.0389], ["H", "2i", 0.4046, 0.5157, 0.3345], ["H", "2i", 0.4289, 0.1505, 0.0927], ["H", "2i", 0.4494, 0.9645, 0.6441], ["H", "2i", 0.4634, 0.0755, 0.7263], ["H", "2i", 0.4673, 0.8632, 0.4337], ["Pt", "1a", 0, 0, 0], ["C", "2i", 0.078, 0.2523, 0.67], ["C", "2i", 0.0787, 0.7563, 0.5323], ["C", "2i", 0.1185, 0.1587, 0.5081], ["C", "2i", 0.1176, 0.6551, 0.3722], ["C", "2i", 0.1573, 0.2658, 0.7739], ["C", "2i", 0.1602, 0.7591, 0.6423], ["C", "2i", 0.1933, 0.6628, 0.4719], ["C", "2i", 0.2019, 0.1631, 0.6075], ["C", "2i", 0.2392, 0.5447, 0.3162], ["C", "2i", 0.2254, 0.2509, 0.9524], ["C", "2i", 0.2609, 0.3634, 0.1018], ["C", "2i", 0.2692, 0.2204, 0.0804], ["C", "2i", 0.4229, 0.0802, 0.6387], ["O", "2i", 0.291, 0.367, 0.8648], ["Cl", "2i", 0.1874, 0.8683, 0.8786], ["Cl", "2i", 0.2864, 0.8873, 0.1234]], "relaxed_in": "r²SCAN+rVV10", "starting_structure": "a measured one from the Crystallography Open Database"}, "values": {"sites": {"N1": {"Vzz_1e21_V_per_m2": 3.43, "asymmetry": 0.74, "isotope": "14N", "quadrupole_coupling_size_MHz": 1.7, "highest_NQR_line_MHz": 1.59}, "N2": {"Vzz_1e21_V_per_m2": 12.3, "asymmetry": 0.71, "isotope": "14N", "quadrupole_coupling_size_MHz": 6.06, "highest_NQR_line_MHz": 5.62}, "H1": {"Vzz_1e21_V_per_m2": 2.77, "asymmetry": 0.03, "isotope": "2H", "quadrupole_coupling_size_MHz": 0.192, "highest_NQR_line_MHz": 0.145}, "H2": {"Vzz_1e21_V_per_m2": 2.82, "asymmetry": 0.03, "isotope": "2H", "quadrupole_coupling_size_MHz": 0.195, "highest_NQR_line_MHz": 0.147}, "H3": {"Vzz_1e21_V_per_m2": 2.81, "asymmetry": 0.02, "isotope": "2H", "quadrupole_coupling_size_MHz": 0.194, "highest_NQR_line_MHz": 0.147}, "H4": {"Vzz_1e21_V_per_m2": 2.74, "asymmetry": 0.03, "isotope": "2H", "quadrupole_coupling_size_MHz": 0.189, "highest_NQR_line_MHz": 0.143}, "H5": {"Vzz_1e21_V_per_m2": 2.74, "asymmetry": 0.07, "isotope": "2H", "quadrupole_coupling_size_MHz": 0.19, "highest_NQR_line_MHz": 0.145}, "H6": {"Vzz_1e21_V_per_m2": 2.87, "asymmetry": 0.08, "isotope": "2H", "quadrupole_coupling_size_MHz": 0.198, "highest_NQR_line_MHz": 0.153}, "H7": {"Vzz_1e21_V_per_m2": 2.81, "asymmetry": 0.05, "isotope": "2H", "quadrupole_coupling_size_MHz": 0.194, "highest_NQR_line_MHz": 0.148}, "H8": {"Vzz_1e21_V_per_m2": 2.82, "asymmetry": 0.03, "isotope": "2H", "quadrupole_coupling_size_MHz": 0.195, "highest_NQR_line_MHz": 0.148}, "H9": {"Vzz_1e21_V_per_m2": 2.81, "asymmetry": 0.03, "isotope": "2H", "quadrupole_coupling_size_MHz": 0.194, "highest_NQR_line_MHz": 0.147}, "H10": {"Vzz_1e21_V_per_m2": 2.9, "asymmetry": 0.09, "isotope": "2H", "quadrupole_coupling_size_MHz": 0.201, "highest_NQR_line_MHz": 0.155}, "H11": {"Vzz_1e21_V_per_m2": 2.84, "asymmetry": 0.03, "isotope": "2H", "quadrupole_coupling_size_MHz": 0.196, "highest_NQR_line_MHz": 0.148}, "H12": {"Vzz_1e21_V_per_m2": 2.8, "asymmetry": 0.04, "isotope": "2H", "quadrupole_coupling_size_MHz": 0.194, "highest_NQR_line_MHz": 0.147}, "H13": {"Vzz_1e21_V_per_m2": 2.6, "asymmetry": 0.04, "isotope": "2H", "quadrupole_coupling_size_MHz": 0.179, "highest_NQR_line_MHz": 0.137}, "H14": {"Vzz_1e21_V_per_m2": 2.82, "asymmetry": 0.03, "isotope": "2H", "quadrupole_coupling_size_MHz": 0.195, "highest_NQR_line_MHz": 0.147}, "H15": {"Vzz_1e21_V_per_m2": 2.82, "asymmetry": 0.05, "isotope": "2H", "quadrupole_coupling_size_MHz": 0.195, "highest_NQR_line_MHz": 0.148}, "H16": {"Vzz_1e21_V_per_m2": 2.78, "asymmetry": 0.03, "isotope": "2H", "quadrupole_coupling_size_MHz": 0.192, "highest_NQR_line_MHz": 0.146}, "Pt": {"Vzz_1e21_V_per_m2": null}, "C1": {"Vzz_1e21_V_per_m2": -1.62, "asymmetry": 0.5}, "C2": {"Vzz_1e21_V_per_m2": 3.33, "asymmetry": 0.28}, "C3": {"Vzz_1e21_V_per_m2": 1.99, "asymmetry": 0.35}, "C4": {"Vzz_1e21_V_per_m2": 3.11, "asymmetry": 0.3}, "C5": {"Vzz_1e21_V_per_m2": -2.95, "asymmetry": 0.34}, "C6": {"Vzz_1e21_V_per_m2": 0.67, "asymmetry": 0.69}, "C7": {"Vzz_1e21_V_per_m2": 2.17, "asymmetry": 0.28}, "C8": {"Vzz_1e21_V_per_m2": 3.02, "asymmetry": 0.28}, "C9": {"Vzz_1e21_V_per_m2": 0.83, "asymmetry": 0.23}, "C10": {"Vzz_1e21_V_per_m2": -3.58, "asymmetry": 0.4}, "C11": {"Vzz_1e21_V_per_m2": 1.08, "asymmetry": 0.29}, "C12": {"Vzz_1e21_V_per_m2": 2.16, "asymmetry": 0.5}, "C13": {"Vzz_1e21_V_per_m2": 0.77, "asymmetry": 0.45}, "O": {"Vzz_1e21_V_per_m2": 15.8, "asymmetry": 0.16, "isotope": "17O", "quadrupole_coupling_size_MHz": 9.77, "highest_NQR_line_MHz": 2.92}, "Cl1": {"Vzz_1e21_V_per_m2": 29.6, "asymmetry": 0.03, "Vzz_axis": "towards a neighbouring Pt", "isotope": "35Cl", "quadrupole_coupling_size_MHz": 58.5, "highest_NQR_line_MHz": 29.2}, "Cl2": {"Vzz_1e21_V_per_m2": 30.6, "asymmetry": 0.03, "Vzz_axis": "towards a neighbouring Pt", "isotope": "35Cl", "quadrupole_coupling_size_MHz": 60.4, "highest_NQR_line_MHz": 30.2}}}, "ground_state": {"method": "r²SCAN+rVV10", "program": "dft", "energy_above_hull_meV_per_atom": 245, "magnetic_order": "none"}, "notes_on_the_results": {"notes": ["In 10²¹ V/m², Vzz comes out as +2.05 (asymmetry 0.70) at Pt. That isn't given as a value, since it's what is left of large parts that cancel, on which our codes have disagreed.", "By Löwdin's projections, Cl1's p orbital along the axis of Vzz holds 1.50 electrons, and the two across it 1.96 each on average; Cl2's p orbital along the axis of Vzz holds 1.50 electrons, and the two across it 1.97 each on average. These counts move charge from anions to cations, so they compare only between sites with like neighbours, and to about 0.03 electron. In our tests such counts followed large changes of a gradient, but not always those of about 10%.", "The remaining notes are on the crystal's structure and ground state.", "In our tests on crystals of molecules, so narrow a gap in r²SCAN+rVV10 was typically 25 to 40% narrower than HSE06's."]}, "run_times": {"this_property": ["r²SCAN+rVV10 single point with electric field gradients (69 atoms, 72 k-points): 36 s on 16 vCPUs (AMD EPYC).", "r²SCAN+rVV10 single point (69 atoms, 72 k-points): 63 s on 16 vCPUs (Intel Xeon).", "Together these used 26 vCPU-minutes."]}}